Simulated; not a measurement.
{"formula": "NH4MnAs3S6", "space_group": "R3", "property": "altermagnetism and spin splitting", "method": {"name": "r²SCAN", "program": "dft", "known_error": "Its classing of a given order agreed with a second analysis for all 137 antiferromagnets in our tests, so it is as sure as the calculated order and structure."}, "notes": ["These values belong to the calculated collinear order, which may well not be the real one, and another order would have others.", "The remaining notes are on the crystal's structure and ground state.", "r²SCAN can choose the wrong magnetic order, or give one to a crystal that really has none."], "caution": "The crystal's structure or ground state is in some doubt; see the notes after the results.", "values": {"is_altermagnet": false, "largest_spin_moment_within_a_sphere_μB": 4.31}, "structure": {"cell": {"a": 9.262, "c": 11.117}, "sites": [["N", "3a", 0, 0, 0], ["H", "3a", 0, 0, 0.0922], ["H", "9b", 0.0488, 0.1214, 0.9707], ["Mn", "3a", 0, 0, 0.3807], ["As", "9b", 0.15, 0.4415, 0.3285], ["S", "9b", 0.0454, 0.8108, 0.5488], ["S", "9b", 0.1305, 0.4156, 0.9282]], "relaxed_in": "r²SCAN", "starting_structure": "a measured one from the Crystallography Open Database"}, "ground_state": {"method": "r²SCAN", "program": "dft", "energy_above_hull_meV_per_atom": 0, "magnetic_order": "antiferromagnetic"}, "notes_on_the_results": {"notes": ["In the calculated order, spins are opposed in 2/3 of the Mn–Mn pairs at 6.51 Å and in 2/3 at 9.14 Å. The real crystal's pattern can be another.", "It isn't an altermagnet, since a translation takes one spin's atoms to the other's, which makes the two spins' bands the same at every k-point. None of the orders that were searched is one.", "The remaining notes are on the crystal's structure and ground state.", "Without a U, the gap in r²SCAN of a compound with moments on an open d shell can be several times too narrow."]}}